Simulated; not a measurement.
{"material": "CuAu(101) on SiC(110) (zinc blende structure)", "family": "metal films on covalent crystals", "design": {"metal": "CuAu(101)", "substrate": "SiC(110)"}, "interface": "CuAu(101) on SiC(110) (zinc blende structure)", "metal_structure": "L1₀", "model": "A clean film on a clean face, at 0 K. It is strained to a common cell with at least six of its atoms to a layer, and never to a smaller one or a multiple of that, even where the two lattices match, so it usually meets the face at many different sites. The work of adhesion is the work to part them, or twice the metal's surface energy if that is less. The contact angle follows from it by the Young–Dupré equation.", "method": "r²SCAN+rVV10 with PAW at 450 eV, in the DFT code. The learned potential PET-MAD searched for the face's reconstruction and the film's placing, and DFT relaxed the lowest that it found, with the ceramic's lower half held and the film's outer layers rigid. There is no dipole correction. Each material's crystal and surface energy, and an insulator's band edges, were calculated once beforehand, and aren't among this design's timed runs.", "check_against_measurements": {"summary": "This method failed its check. The work of adhesion was compared with published wetting, mostly read at second hand. Nearly all is of liquid drops, whose works were divided by 0.78, the median ratio of the liquids' measured tensions to the calculated surface energies. On 27 pairs, changes were 0.65 J/m² off, where 0.45 was allowed and predicting none gives 0.61, and the values were 0.7 J/m² too high on average, perhaps because the measured faces were oxidised. Changes of metal on one crystal were 0.44 off, against 0.70, and changes of crystal 0.92, against 0.36. The angle was not scored, and the height and the barrier are unchecked. Only six of the listed crystals were compared, and no film of Sb, Bi or a compound.", "properties": {}}, "warnings": ["A barrier below about 1 eV may be no barrier at all, since r²SCAN's Fermi level stops near its own conduction edge, which lies up to 0.8 eV below HSE06's.", "The film is perfectly ordered, and none of its elements is let gather at a face. Its contact angle is only formal."], "work_of_adhesion_J_per_m2": 2.3, "work_to_part_J_per_m2": 2.3, "work_to_part_before_sides_relax_J_per_m2": 3.11, "work_to_part_by_PET_MAD_J_per_m2": 1.87, "given_back_as_sides_relax_J_per_m2": {"film": 0.3, "ceramic": 0.51}, "contact_angle_degrees": 51, "metal_surface_energy_J_per_m2": 1.41, "ceramic_surface_energy_mean_of_both_faces_J_per_m2": 3.4, "first_layer_above_highest_ceramic_atom_angstrom": 1.95, "first_layer_to_nearest_ceramic_atom": {"Au–C": {"least_angstrom": 2.2, "mean_angstrom": 2.6, "film_atoms": 6, "film_atoms_near_the_least": 3, "near_means_within_angstrom": 0.35}, "Au–Si": {"least_angstrom": 2.38, "mean_angstrom": 2.59, "film_atoms": 6, "film_atoms_near_the_least": 4, "near_means_within_angstrom": 0.35}, "Cu–C": {"least_angstrom": 2.02, "mean_angstrom": 2.47, "film_atoms": 6, "film_atoms_near_the_least": 3, "near_means_within_angstrom": 0.35}, "Cu–Si": {"least_angstrom": 2.33, "mean_angstrom": 2.55, "film_atoms": 6, "film_atoms_near_the_least": 4, "near_means_within_angstrom": 0.35}}, "in_the_top_angstrom_of_a_cell_of_the_bare_face": "1 C and 1 Si", "area_angstrom2": 80.3, "film_principal_strains": [0.0196, 0.0175], "angle_as_laid_between_film_shortest_in_plane_bond_and_face_shortest_repeat_degrees": 32.2, "k_mesh": [3, 3, 1], "electron_barrier_with_HSE06_edges_eV": 0.68, "ceramic_HSE06_gap_on_its_mesh_eV": 2.22, "barrier_range_over_the_middle_atoms_eV": 0.19, "barrier_definition": "The bulk's HSE06 conduction edge, lined up on the electrostatic potential at the slab's middle atoms, less the slab's r²SCAN+rVV10 Fermi level. The range is the span of those atoms' line-ups. That span is between single sites of a thin, relaxed slab, and isn't the mean's error. In 173 test designs the innermost atoms alone moved the mean by at most about 0.25 eV.", "bulk_HSE06_and_r2SCAN_edges_seconds_on_16_CPUs": 9, "crystals": ["CuAu is indexed in P4/mmm, with a = 2.845 Å, c = 3.533 Å, as DFT relaxed it. It started from the Crystallography Open Database's entry 9004223, which PET-MAD relaxed first."], "structure_relaxed_by_PET_MAD": {"cell_angstrom": [[0.0, 8.703, 0.0], [-9.231, 0.0, 0.0], [0.0, 0.0, 27.404]], "elements": ["C", "C", "C", "C", "C", "C", "Si", "Si", "Si", "Si", "Si", "Si", "C", "C", "C", "C", "C", "C", "Si", "Si", "Si", "Si", "Si", "Si", "C", "C", "C", "C", "C", "C", "Si", "Si", "Si", "Si", "Si", "Si", "C", "C", "C", "C", "C", "C", "Si", "Si", "Si", "Si", "Si", "Si", "C", "C", "C", "C", "C", "C", "Si", "Si", "Si", "Si", "Si", "Si", "C", "C", "C", "C", "C", "C", "Si", "Si", "Si", "Si", "Si", "Si", "Cu", "Cu", "Cu", "Cu", "Cu", "Cu", "Au", "Au", "Au", "Au", "Au", "Au", "Cu", "Cu", "Cu", "Cu", "Cu", "Cu", "Au", "Au", "Au", "Au", "Au", "Au", "Cu", "Cu", "Cu", "Cu", "Cu", "Cu", "Au", "Au", "Au", "Au", "Au", "Au", "Cu", "Cu", "Cu", "Cu", "Cu", "Cu", "Au", "Au", "Au", "Au", "Au", "Au"], "positions_angstrom": [[-4.609, 3.303, 5.5], [-4.609, 7.654, 5.5], [-1.532, 3.303, 5.5], [-1.532, 7.654, 5.5], [-7.686, 3.303, 5.5], [-7.686, 7.654, 5.5], [-6.147, 8.504, 5.724], [-6.147, 4.153, 5.724], [-3.07, 8.504, 5.724], [-3.07, 4.153, 5.724], [-9.224, 8.504, 5.724], [-9.224, 4.153, 5.724], [-6.15, 1.123, 7.006], [-6.15, 5.474, 7.006], [-3.073, 1.123, 7.006], [-3.073, 5.474, 7.006], [-9.228, 1.123, 7.006], [-9.228, 5.474, 7.006], [-4.612, 2.186, 6.974], [-4.612, 6.537, 6.974], [-1.535, 2.186, 6.974], [-1.535, 6.537, 6.974], [-7.689, 2.186, 6.974], [-7.689, 6.537, 6.974], [-4.616, 3.264, 8.569], [-4.616, 7.615, 8.569], [-1.539, 3.264, 8.569], [-1.539, 7.615, 8.569], [-7.693, 3.264, 8.569], [-7.693, 7.615, 8.569], [-6.154, 0.0, 8.569], [-6.154, 4.352, 8.569], [-3.077, 0.0, 8.569], [-3.077, 4.352, 8.569], [0.0, 0.0, 8.569], [0.0, 4.352, 8.569], [-6.153, 1.078, 10.112], [-6.159, 5.444, 10.108], [-3.076, 1.082, 10.101], [-3.077, 5.45, 10.088], [0.003, 1.08, 10.119], [0.001, 5.449, 10.098], [-4.616, 2.164, 10.093], [-4.618, 6.527, 10.104], [-1.533, 2.164, 10.093], [-1.534, 6.533, 10.104], [-7.691, 2.169, 10.106], [-7.696, 6.536, 10.108], [-4.615, 3.276, 11.618], [-4.609, 7.618, 11.659], [-1.53, 3.284, 11.607], [-1.537, 7.632, 11.661], [-7.7, 3.281, 11.634], [-7.696, 7.632, 11.677], [-6.153, -0.015, 11.682], [-6.148, 4.336, 11.66], [-3.077, -0.015, 11.662], [-3.072, 4.334, 11.611], [-9.237, 0.016, 11.711], [-9.23, 4.35, 11.648], [-6.183, 1.148, 13.131], [-6.111, 5.424, 13.164], [-3.087, 1.145, 13.094], [-3.054, 5.395, 13.119], [-9.262, 1.149, 13.246], [-9.226, 5.448, 13.14], [-4.625, 2.129, 13.082], [-4.579, 6.438, 13.136], [-1.579, 2.168, 13.091], [-1.528, 6.433, 13.102], [-7.712, 2.17, 13.144], [-7.671, 6.412, 13.105], [-4.914, 11.39, 15.343], [-9.787, 11.13, 15.267], [-4.736, 7.702, 15.126], [-9.391, 8.628, 14.841], [-5.366, 5.188, 15.134], [-9.491, 5.081, 15.109], [-6.594, 9.461, 15.311], [-12.126, 9.608, 15.288], [-7.446, 6.893, 15.457], [-11.408, 6.945, 15.431], [-7.405, 12.288, 15.186], [-11.953, 12.681, 14.874], [-6.852, 11.124, 17.484], [-11.479, 11.196, 17.336], [-6.867, 8.258, 17.593], [-11.5, 8.363, 17.566], [-6.863, 5.295, 17.474], [-11.464, 5.244, 17.443], [-4.558, 9.696, 17.514], [-9.128, 9.682, 17.418], [-4.48, 6.758, 17.483], [-9.237, 6.792, 17.502], [-4.519, 12.653, 17.493], [-9.159, 12.596, 17.468], [-4.089, 11.157, 19.688], [-8.705, 11.157, 19.688], [-4.089, 8.256, 19.688], [-8.705, 8.256, 19.688], [-4.089, 5.355, 19.688], [-8.705, 5.355, 19.688], [-6.397, 9.706, 19.688], [-11.012, 9.706, 19.688], [-6.397, 6.805, 19.688], [-11.012, 6.805, 19.688], [-6.397, 12.607, 19.688], [-11.012, 12.607, 19.688], [-5.905, 11.157, 21.904], [-10.521, 11.157, 21.904], [-5.905, 8.256, 21.904], [-10.521, 8.256, 21.904], [-5.905, 5.355, 21.904], [-10.521, 5.355, 21.904], [-3.597, 9.706, 21.904], [-8.213, 9.706, 21.904], [-3.597, 6.805, 21.904], [-8.213, 6.805, 21.904], [-3.597, 12.607, 21.904], [-8.213, 12.607, 21.904]]}, "structure_relaxed_by_DFT": {"cell_angstrom": [[0.0, 8.703, 0.0], [-9.231, 0.0, 0.0], [0.0, 0.0, 27.404]], "elements": ["C", "C", "C", "C", "C", "C", "Si", "Si", "Si", "Si", "Si", "Si", "C", "C", "C", "C", "C", "C", "Si", "Si", "Si", "Si", "Si", "Si", "C", "C", "C", "C", "C", "C", "Si", "Si", "Si", "Si", "Si", "Si", "C", "C", "C", "C", "C", "C", "Si", "Si", "Si", "Si", "Si", "Si", "C", "C", "C", "C", "C", "C", "Si", "Si", "Si", "Si", "Si", "Si", "C", "C", "C", "C", "C", "C", "Si", "Si", "Si", "Si", "Si", "Si", "Cu", "Cu", "Cu", "Cu", "Cu", "Cu", "Au", "Au", "Au", "Au", "Au", "Au", "Cu", "Cu", "Cu", "Cu", "Cu", "Cu", "Au", "Au", "Au", "Au", "Au", "Au", "Cu", "Cu", "Cu", "Cu", "Cu", "Cu", "Au", "Au", "Au", "Au", "Au", "Au", "Cu", "Cu", "Cu", "Cu", "Cu", "Cu", "Au", "Au", "Au", "Au", "Au", "Au"], "positions_angstrom": [[-4.609, 3.303, 5.5], [-4.609, 7.654, 5.5], [-1.532, 3.303, 5.5], [-1.532, 7.654, 5.5], [-7.686, 3.303, 5.5], [-7.686, 7.654, 5.5], [-6.147, 8.504, 5.724], [-6.147, 4.153, 5.724], [-3.07, 8.504, 5.724], [-3.07, 4.153, 5.724], [-9.224, 8.504, 5.724], [-9.224, 4.153, 5.724], [-6.15, 1.123, 7.006], [-6.15, 5.474, 7.006], [-3.073, 1.123, 7.006], [-3.073, 5.474, 7.006], [-9.228, 1.123, 7.006], [-9.228, 5.474, 7.006], [-4.612, 2.186, 6.974], [-4.612, 6.537, 6.974], [-1.535, 2.186, 6.974], [-1.535, 6.537, 6.974], [-7.689, 2.186, 6.974], [-7.689, 6.537, 6.974], [-4.616, 3.264, 8.569], [-4.616, 7.615, 8.569], [-1.539, 3.264, 8.569], [-1.539, 7.615, 8.569], [-7.693, 3.264, 8.569], [-7.693, 7.615, 8.569], [-6.154, 0.0, 8.569], [-6.154, 4.352, 8.569], [-3.077, 0.0, 8.569], [-3.077, 4.352, 8.569], [0.0, 0.0, 8.569], [0.0, 4.352, 8.569], [-6.153, 1.084, 10.109], [-6.159, 5.453, 10.103], [-3.076, 1.088, 10.098], [-3.078, 5.458, 10.085], [0.002, 1.085, 10.111], [0.0, 5.458, 10.09], [-4.617, 2.166, 10.091], [-4.62, 6.533, 10.105], [-1.533, 2.169, 10.089], [-1.536, 6.54, 10.103], [-7.692, 2.173, 10.101], [-7.696, 6.542, 10.106], [-4.618, 3.281, 11.607], [-4.61, 7.625, 11.657], [-1.53, 3.291, 11.593], [-1.541, 7.637, 11.66], [-7.7, 3.289, 11.619], [-7.695, 7.639, 11.669], [-6.155, -0.009, 11.678], [-6.148, 4.341, 11.646], [-3.079, -0.012, 11.655], [-3.076, 4.335, 11.6], [-9.238, 0.021, 11.698], [-9.23, 4.355, 11.629], [-6.177, 1.167, 13.115], [-6.115, 5.439, 13.127], [-3.086, 1.165, 13.064], [-3.058, 5.402, 13.093], [-9.255, 1.166, 13.205], [-9.225, 5.466, 13.097], [-4.618, 2.15, 13.085], [-4.582, 6.458, 13.154], [-1.577, 2.185, 13.081], [-1.531, 6.442, 13.107], [-7.708, 2.187, 13.131], [-7.672, 6.424, 13.096], [-4.942, 11.362, 15.336], [-9.784, 11.206, 15.23], [-4.732, 7.832, 15.076], [-9.366, 8.642, 14.822], [-5.299, 5.227, 15.111], [-9.519, 5.088, 15.061], [-6.729, 9.503, 15.261], [-12.045, 9.649, 15.235], [-7.417, 6.878, 15.413], [-11.393, 6.972, 15.382], [-7.386, 12.351, 15.101], [-11.999, 12.684, 14.823], [-6.869, 11.143, 17.403], [-11.476, 11.195, 17.288], [-6.898, 8.253, 17.526], [-11.531, 8.377, 17.507], [-6.857, 5.3, 17.402], [-11.455, 5.241, 17.357], [-4.594, 9.681, 17.391], [-9.143, 9.689, 17.329], [-4.488, 6.753, 17.375], [-9.263, 6.801, 17.405], [-4.502, 12.65, 17.436], [-9.135, 12.605, 17.405], [-4.092, 11.157, 19.577], [-8.707, 11.157, 19.577], [-4.092, 8.256, 19.577], [-8.707, 8.256, 19.577], [-4.092, 5.355, 19.577], [-8.707, 5.355, 19.577], [-6.399, 9.707, 19.577], [-11.015, 9.707, 19.577], [-6.399, 6.806, 19.577], [-11.015, 6.806, 19.577], [-6.399, 12.608, 19.577], [-11.015, 12.608, 19.577], [-5.908, 11.157, 21.793], [-10.523, 11.157, 21.793], [-5.908, 8.256, 21.793], [-10.523, 8.256, 21.793], [-5.908, 5.355, 21.793], [-10.523, 5.355, 21.793], [-3.6, 9.707, 21.793], [-8.215, 9.707, 21.793], [-3.6, 6.806, 21.793], [-8.215, 6.806, 21.793], [-3.6, 12.608, 21.793], [-8.215, 12.608, 21.793]]}, "run_times": ["search of a film's placings with PET-MAD (120 atoms): 89 s on 16 vCPUs (AMD EPYC).", "r²SCAN+rVV10 relaxation of a slab, 5 runs (48 to 120 atoms): 54 to 468 s each on 16 vCPUs (AMD EPYC).", "r²SCAN+rVV10 levels of a slab (120 atoms): 69 s on 16 vCPUs (AMD EPYC)."]}